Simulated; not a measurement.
{"formula": "CaCo(PO4)2", "space_group": "C2/m", "property": "orbital make-up of the electronic states", "method": {"name": "r²SCAN+U (U = 2.3 eV on Co), with Löwdin's projections of the states", "program": "our DFT code", "known_error": "In our tests on eleven compounds of Cr to Ni, VASP's U, which acts on other orbitals than our DFT code's, gave the d states 1 to 9 points more of the valence edge, in one made the lowest empty state another band's, and moved the d states' centre up by up to 0.4 eV and the anion's p down by up to 0.6 in the five where those were compared, while another choice of orbitals often changes a share by 10 to 60% of itself."}, "notes": ["Our DFT code projects the states on free atoms' orbitals, made orthogonal by Löwdin's method, and our own script averages over energy, so counts and shares are approximate.", "A shell's centre is the mean energy of the middle 80% of its filled states, over all its element's atoms, and its marks are the means around their 10% and 90% points. Its count includes its share of the bonds, so a formally empty shell has one too.", "What a shell has below the lowest energy that is counted, as in the 2s bands of N, O and F, is left out, so its count can be short.", "Energies are from the Fermi level, and states are counted down to −12 eV. A shell may have gaps between its marks, so its centre is a mean and needn't be a level. Weight in a distant band can pull a mark far out, and the centre too.", "The U lowers the filled states of the shell that it acts on and raises the empty ones, so these figures depend on its size.", "Densities of states are of both spins, and are converged to about 5%, except beside narrow peaks and in dips. Those at the Fermi level are averaged over about 0.1 eV, so beside a steep edge they take in its tail.", "The rest of the states lies in shells that aren't named, such as most elements' outer s, or in no orbital, as between the atoms. Most metals' empty p shells aren't projected on, so their neighbours' counts and shares take in part of that weight.", "The empty d shell of Ca is projected on for the shares, and not for the counts.", "The d shell of Ca is wide enough to take in part of the neighbours' states, so its weight at the Fermi level can be too high.", "The remaining notes are on the crystal's structure and ground state.", "r²SCAN+U can choose the wrong magnetic order, or give one to a crystal that really has none."], "caution": "The crystal's structure or ground state is in some doubt; see the notes after the results.", "values": {"filled_shells": {"Co 3d": {"electrons_per_atom": 6.7, "centre_eV": -4.77, "lower_mark_eV": -7.4, "upper_mark_eV": -1.4}, "P 3p": {"electrons_per_atom": 1.0, "centre_eV": -4.96, "lower_mark_eV": -6.7, "upper_mark_eV": -2.6}, "O 2p": {"electrons_per_atom": 5.0, "centre_eV": -2.86, "lower_mark_eV": -6.5, "upper_mark_eV": -0.6}}, "states_at_the_fermi_level_per_eV_per_atom": 0.25, "mean_states_per_eV_per_atom_in_ranges_from_the_fermi_level": {"−1.5 to 0 eV": 0.69, "−0.3 to 0 eV": 0.31, "0 to 0.3 eV": 0.26, "0 to 1.5 eV": 0.092}, "shares_at_the_fermi_level_percent": {"O 2p": 89, "Co 3d": 8, "Ca 3d": 1, "the rest": 2}, "states_at_the_fermi_level_per_eV_per_atom_of_its_element": {"Ca 3d": 0.022, "Co 3d": 0.24, "P 3p": 0.006, "O 2p": 0.34}}, "structure": {"cell": {"a": 7.834, "b": 5.276, "c": 6.972, "beta": 93.13}, "sites": [["Ca", "2a", 0, 0, 0], ["Co", "2c", 0, 0, 0.5], ["P", "4i", 0.3648, 0, 0.725], ["O", "4i", 0.2329, 0, 0.5529], ["O", "4i", 0.2876, 0, 0.9216], ["O", "8j", 0.0272, 0.2572, 0.2854]], "relaxed_in": "r²SCAN+U (U = 2.3 eV on Co)", "starting_structure": "a calculated one from the Open Quantum Materials Database"}, "ground_state": {"method": "r²SCAN+U", "program": "our DFT code", "energy_above_hull_meV_per_atom": 98, "magnetic_order": "ferromagnetic"}, "notes_on_the_results": {"notes": ["Within 1.5 eV of the Fermi level the density of states, per eV and atom and averaged over about 0.1 eV, is highest (1.05) at −0.65 eV. It stays above half of that from −1.48 to −0.28 eV. Unaveraged, it is under 0.002, as in a gap or a very light band, from about +0.37 to +1.22 eV.", "The remaining notes are on the crystal's structure and ground state.", "The electrons with a U may settle in several states, and this is the lowest that a search found in this cell.", "The ground state's Fermi level lies about 0.4 eV below a gap of about 0.9 eV, with 1 hole between them for every 12 atoms.", "The crystal comes out as a metal with its U, which suits insulators: a U favours moments, and an order of charges or orbitals that would open a gap can be missed."]}, "run_times": {"this_property": ["Our DFT code, r²SCAN+U single point with density of states, 2 runs (12 atoms, 320 k-points, 2,250-point k-mesh for the density of states, spin-polarised): 67 to 73 s each on 16 vCPUs (AMD EPYC).", "Of these, the runs added for the analysis of the shells (methods run: r²SCAN+U) used 19 vCPU-minutes.", "Of these, the runs added for the analysis of the Fermi level (methods run: r²SCAN+U) used 18 vCPU-minutes.", "A calculation may also rest on runs that weren't added for it."]}}